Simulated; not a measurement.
{"formula": "LuScS2Cl2", "space_group": "Pmm2", "property": "spin–orbit splittings at the band edges", "method": {"name": "r²SCAN with spin–orbit coupling", "program": "dft", "known_error": "In our tests on 11 semiconductors with no atom heavier than tellurium, r²SCAN's split-off energies were typically 5% under the measured ones (in Carrier and Wei, arXiv:cond-mat/0403409), while its gaps are usually too narrow, and its spin splittings have had only one test against measurement (Sakano et al., arXiv:1205.3005)."}, "notes": ["The bands, and so the gap, were made self-consistent with spin–orbit coupling, with no atom moved.", "Coordinates of k are in the reciprocal axes of the conventional cell.", "The remaining notes are on the crystal's structure and ground state.", "The gap in r²SCAN+rVV10 is typically 20 to 30% too narrow, by our tests."], "values": {"r²SCAN_gap_without_the_coupling_eV": 2.45, "r²SCAN_gap_with_the_coupling_eV": 2.43, "valence_top_at": "Γ", "conduction_bottom_at": "near k = (0.5, 0.06, 0)", "valence_spin_splitting_meV": 0, "valence_spin_splitting_coefficient_α_eV_Å": 0.06, "conduction_spin_splitting_meV": 9}, "structure": {"cell": {"a": 3.766, "b": 5.176, "c": 7.411}, "sites": [["Lu", "1a", 0, 0, 0], ["Sc", "1d", 0.5, 0.5, 0.29], ["S", "1b", 0, 0.5, 0.0497], ["S", "1c", 0.5, 0, 0.2542], ["Cl", "1b", 0, 0.5, 0.5149], ["Cl", "1c", 0.5, 0, 0.7615]], "relaxed_in": "r²SCAN+rVV10", "starting_structure": "a calculated one from the Open Quantum Materials Database"}, "ground_state": {"method": "r²SCAN+rVV10", "program": "dft", "energy_above_hull_meV_per_atom": 13, "magnetic_order": "none"}, "notes_on_the_results": {"notes": ["Without the coupling, neither edge is a threefold level that lies clear of the other bands, so no split-off energy is given.", "Spins at the valence edge: the band's two branches lie within 1 meV of each other. Near Γ they part by 2αk, with a linear coefficient α of 0.06 eV Å along [1 0 0] and next to nothing across it. The spins keep mostly to one axis, along [0 1 0]. Their component along it makes up 92% of their squared length, with each direction of k weighted by its splitting squared. Rashba's pattern makes up 77% of the spins' squared length, with the same weights.", "Spins at the conduction edge: the band's two branches lie 9.1 meV apart. The edge lies 0.076 Å⁻¹ from the zone-boundary point k = (0.5, 0, 0), where time reversal makes them meet, and 7.4 meV lower than the band there. The mean of the two branches is lower at the edge too, and without the coupling the edge already lies 0.07 Å⁻¹ from that point. So it has been moved by something besides the splitting, and no linear coefficient describes it. Close to that point the band's branches part by 2αk, with α of 0.06 eV Å along [0 1 0] and next to nothing across it, which doesn't count as the edge's."]}, "run_times": {"this_property": ["r²SCAN single point, 2 runs (6 atoms): 7 s (72 k-points) and 17 s (280 k-points) on 4 vCPUs (Intel Xeon).", "r²SCAN single point with band energies, 3 runs (6 atoms, 72 k-points): from 11 s (bands at 7 k-points) to 13 s (bands at 28 k-points) on 4 vCPUs (Intel Xeon), summing to 36 s.", "r²SCAN+SOC single point with band energies (6 atoms, 72 k-points, with a search for the band edges over many further k-points): 51 s on 16 vCPUs (Intel Xeon).", "Together these used 18 vCPU-minutes."]}}